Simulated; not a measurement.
{"material": "amorphous SiO₂/largely crystalline HfO₂ with an oxide layer of 50% Eu and 50% Nb", "family": "dipole layers between amorphous silica and largely crystalline hafnia", "design": {"dopant": "Eu", "codopant": "Nb", "share": 50}, "added_cations_1e14_per_cm2": {"Eu": 3.63, "Nb": 3.63}, "method": "Learned potentials made this structure. NEP89 quenched the two films, and PET-MAD relaxed them, and then, with every mass set to 25 u, melted the middle of the stack at 5000 K, held it at 3200 K for 4.5 ps, cooled it to 1400 K in 9 ps and then to 100 K, and relaxed it. r²SCAN in VASP at 420 eV (PAW, Γ point, dipole correction) then relaxed it for up to 12 steps, towards 0.12 eV/Å. Atoms tagged 0 stayed where the potentials put them, and those tagged 2 moved as one body. A threshold shift is the vacuum step of a blank, which is the same stack with a layer of HfO₂, less this stack's. The learned potential is poor for open 4f shells, so it melted Y in place of Eu, and only the DFT relaxation tells the two apart. There Eu is trivalent, with its 4f electrons held in the core, so their levels are left out of the gap. Our DFT code has no PAW file of Eu, Gd or Yb with 4f in the core, so VASP calculated these cells. The undoped ones are our DFT code's.", "check_against_measurements": "This method missed its check: for six elements, differences between mean shifts were 0.32 V off, where 0.25 was allowed and predicting no change gives 0.44. That supports a large change's direction, and not its size. The other quantities are unchecked. No measured shift was compared for Eu. No measured shift was compared for Nb.", "limits": "There is no silicon channel, gate metal or fixed charge, and the layer was put at the interface by hand. The potentials have no explicit long-range electrostatics. PET-MAD's energies favour large dipoles more than r²SCAN's do, so it probably exaggerates differences between layers. The slab's free faces can set its gap. The melt's height is fixed by an assumed volume for each oxide, which the added thickness mostly repeats.", "note": "This is one small glass. Its step scatters from glass to glass by 0.6 to 1.2 V, depending on the layer, so only the mean of many is a prediction. A state's shares are of its weight inside VASP's PAW spheres, and another division would give other shares.", "zero_of_the_shifts": "The blank only adds HfO₂ to HfO₂, which should shift nothing, yet its vacuum step lies 0.26 ± 0.05 V from that of the stack with no layer, for an unknown cause. So the zero of these shifts is unsure by about that much, and those from the blank were mostly more negative than the measured ones. This layer's mean shift is negative from the blank and positive from the stack with no layer, so the calculation doesn't show which way it moves a threshold.", "threshold_shift_of_all_cells_V": {"mean": -0.213, "standard_error": 0.067, "cells": 127, "mean_from_the_stack_with_no_layer": 0.052}, "r2SCAN": {"vacuum_step_hafnia_less_silica_eV": -1.453, "slab_gap_eV": 3.487, "highest_filled_state_shares": {"O": 0.95, "Si": 0.0, "Hf": 0.05, "Nb": 0.0, "Eu": 0.0}, "lowest_empty_state_shares": {"O": 0.15, "Si": 0.0, "Hf": 0.03, "Nb": 0.82, "Eu": 0.01}, "threshold_shift_V": 0.477, "largest_force_left_eV_per_angstrom": 0.102, "dopants": {"Eu": {"effective_coordination_number": 5.83, "oxygen_bond_angstrom": 2.316, "share_of_its_oxygens_on_Si": 0.26, "share_of_its_oxygens_on_Hf": 0.52}, "Nb": {"effective_coordination_number": 4.35, "oxygen_bond_angstrom": 1.924, "share_of_its_oxygens_on_Si": 0.18, "share_of_its_oxygens_on_Hf": 0.41}}, "Si_O_Si_bridges": 45, "oxygens_on_one_Si": 6, "O_O_bonds": 0}, "structure_from_the_learned_potentials": {"cell_angstrom": [10.5, 10.5, 30.0], "elements": "O O O O O O Si O Si Si Si O O O O O Si Si Si O O O O O O Si Si Si O O O Si O O O O Si O O O O Si O O O O Si Si O O Si Si O O Si O O O O O Si Si Si Si O O O Si O O O Si O O Hf O O Hf O Hf O O O Hf O Hf O O O O Hf O Hf Hf Hf Hf O O O O O O Hf O O O Hf O Hf O O O O Hf O O Hf Hf O O O Hf O O Hf O Hf O O O Hf Hf O O O Hf Hf O O O O Hf O O Nb Nb O Eu O O O O O O O Eu Nb O O Eu O Nb O O O O O Eu", "tags": "101110011011010001010010011000100001011110010000100011110011111001010101211122122221221112212111211211222111121122221212211221122111221221112221111111111111111111111111", "positions_angstrom": [[7.762, 2.729, 9.74], [5.072, 6.774, 6.622], [5.18, 6.564, 10.219], [7.667, 4.283, 11.708], [0.334, 8.327, 12.158], [7.881, 7.636, 6.285], [1.552, 8.604, 6.627], [7.28, 7.986, 11.051], [4.382, 5.195, 9.877], [4.148, 9.952, 6.46], [7.689, 0.84, 11.912], [3.179, 5.032, 10.942], [2.979, 3.093, 6.529], [3.976, 0.583, 13.046], [3.766, 5.393, 8.352], [9.77, 1.144, 8.717], [4.413, 2.364, 6.761], [6.442, 8.819, 12.131], [8.202, 1.289, 9.12], [5.407, 3.947, 10.203], [1.189, 4.68, 8.111], [5.832, 3.13, 6.453], [2.697, 9.227, 11.688], [2.469, 7.542, 7.492], [9.342, 5.638, 5.564], [0.344, 6.799, 11.646], [3.926, 10.309, 11.681], [9.357, 4.074, 6.01], [6.7, 7.83, 8.476], [0.802, 9.751, 7.491], [0.874, 6.71, 10.092], [0.252, 5.694, 8.972], [4.373, 0.968, 5.912], [9.897, 6.681, 7.972], [2.63, 5.498, 6.029], [7.666, 5.839, 9.703], [3.447, 0.871, 8.914], [6.493, 1.96, 11.833], [0.648, 9.964, 10.148], [2.322, 3.304, 16.085], [9.33, 6.269, 11.82], [7.42, 2.819, 6.733], [1.883, 1.278, 8.731], [3.677, 6.163, 13.4], [0.444, 3.66, 5.923], [4.423, 2.023, 8.349], [1.805, 4.212, 6.654], [0.62, 0.262, 8.73], [7.278, 10.039, 12.776], [3.784, 10.035, 8.052], [9.432, 7.019, 6.432], [6.34, 7.835, 6.899], [5.891, 7.837, 13.278], [9.875, 4.654, 9.892], [6.676, 7.078, 9.874], [1.274, 5.842, 12.55], [8.34, 2.939, 5.324], [7.462, 1.465, 7.666], [4.853, 9.568, 15.038], [3.702, 0.838, 10.476], [10.186, 0.928, 13.627], [8.655, 5.206, 10.813], [2.728, 5.158, 12.489], [3.541, 6.37, 7.077], [8.438, 3.956, 7.409], [7.895, 0.281, 10.352], [2.795, 9.296, 5.755], [6.724, 3.252, 10.863], [5.598, 9.187, 6.335], [0.943, 0.403, 12.671], [0.24, 7.899, 5.888], [1.131, 9.627, 11.65], [7.693, 3.008, 22.657], [0.805, 10.056, 19.056], [2.249, 6.455, 20.511], [3.876, 8.777, 17.326], [7.692, 10.01, 22.658], [3.854, 1.255, 23.154], [6.122, 2.789, 18.843], [1.189, 6.504, 24.25], [7.736, 1.257, 24.615], [10.221, 6.506, 22.856], [10.22, 3.006, 22.858], [7.498, 2.98, 20.479], [2.483, 4.754, 24.626], [1.189, 3.004, 24.25], [1.07, 8.228, 20.81], [3.58, 8.209, 21.016], [8.8, 1.172, 20.936], [7.736, 4.756, 24.613], [6.443, 3.003, 24.244], [6.347, 8.044, 20.318], [9.106, 4.755, 23.142], [2.16, 3.032, 20.555], [4.763, 4.601, 19.132], [7.47, 9.943, 20.434], [0.043, 1.254, 24.67], [1.097, 4.734, 20.603], [5.942, 9.994, 18.809], [5.296, 1.253, 24.676], [0.403, 2.097, 14.551], [3.477, 10.102, 19.33], [1.189, 10.003, 24.25], [0.042, 4.755, 24.672], [2.442, 6.508, 22.668], [4.802, 6.727, 15.703], [5.862, 2.541, 16.693], [8.804, 4.745, 20.995], [4.756, 1.23, 19.437], [10.219, 10.004, 22.859], [7.045, 8.712, 16.652], [3.525, 1.327, 21.09], [4.967, 10.004, 22.863], [6.443, 6.503, 24.243], [2.484, 1.258, 24.627], [5.296, 8.253, 24.675], [4.599, 8.377, 19.298], [9.106, 1.255, 23.142], [2.094, 0.342, 15.992], [2.441, 3.009, 22.667], [7.694, 6.508, 22.657], [7.702, 6.501, 20.56], [3.872, 6.464, 19.048], [2.484, 8.256, 24.624], [3.855, 8.254, 23.153], [0.974, 1.378, 20.785], [10.285, 8.232, 19.214], [5.296, 4.754, 24.675], [7.735, 8.256, 24.612], [0.928, 2.81, 18.594], [2.037, 10.087, 20.669], [10.072, 1.247, 19.234], [0.042, 8.253, 24.672], [4.967, 3.004, 22.863], [6.405, 4.93, 20.213], [6.443, 10.003, 24.244], [9.107, 8.254, 23.142], [0.32, 8.634, 17.034], [6.312, 1.165, 20.75], [8.865, 8.317, 20.974], [4.968, 6.503, 22.861], [3.854, 4.754, 23.154], [2.441, 10.01, 22.668], [3.612, 4.743, 20.987], [0.576, 2.747, 16.528], [5.707, 9.915, 16.652], [5.116, 4.441, 17.144], [10.128, 4.802, 18.929], [9.034, 1.458, 12.58], [2.445, 8.22, 14.93], [4.633, 1.163, 17.284], [8.771, 9.96, 18.877], [10.118, 4.24, 16.692], [4.906, 2.837, 15.018], [3.575, 2.963, 19.118], [3.855, 4.693, 15.312], [2.098, 9.134, 16.508], [8.85, 6.676, 18.944], [9.639, 10.248, 14.523], [8.925, 9.937, 16.446], [5.214, 9.434, 11.296], [4.339, 7.772, 14.379], [2.823, 3.81, 13.351], [1.032, 6.649, 18.863], [7.013, 0.845, 16.303], [8.815, 2.927, 19.045], [9.982, 1.24, 17.128], [2.855, 1.79, 14.289]]}, "structure_after_r2SCAN": {"cell_angstrom": [10.5, 10.5, 30.0], "elements": "O O O O O O Si O Si Si Si O O O O O Si Si Si O O O O O O Si Si Si O O O Si O O O O Si O O O O Si O O O O Si Si O O Si Si O O Si O O O O O Si Si Si Si O O O Si O O O Si O O Hf O O Hf O Hf O O O Hf O Hf O O O O Hf O Hf Hf Hf Hf O O O O O O Hf O O O Hf O Hf O O O O Hf O O Hf Hf O O O Hf O O Hf O Hf O O O Hf Hf O O O Hf Hf O O O O Hf O O Nb Nb O Eu O O O O O O O Eu Nb O O Eu O Nb O O O O O Eu", "tags": "101110011011010001010010011000100001011110010000100011110011111001010101211122122221221112212111211211222111121122221212211221122111221221112221111111111111111111111111", "positions_angstrom": [[7.765, 2.724, 9.745], [5.072, 6.774, 6.622], [5.163, 6.54, 10.216], [7.645, 4.265, 11.702], [0.291, 8.28, 12.162], [7.881, 7.636, 6.285], [1.552, 8.604, 6.627], [7.261, 7.94, 11.064], [4.361, 5.17, 9.883], [4.148, 9.952, 6.46], [7.628, 0.802, 11.891], [3.173, 4.941, 10.959], [2.979, 3.093, 6.529], [3.971, 0.439, 13.06], [3.766, 5.393, 8.352], [9.77, 1.144, 8.717], [4.413, 2.364, 6.761], [6.39, 8.754, 12.136], [8.202, 1.289, 9.12], [5.401, 3.93, 10.178], [1.189, 4.68, 8.111], [5.832, 3.13, 6.453], [2.633, 9.187, 11.643], [2.469, 7.542, 7.492], [9.342, 5.638, 5.564], [0.336, 6.75, 11.657], [3.894, 10.224, 11.664], [9.357, 4.074, 6.01], [6.7, 7.83, 8.476], [0.802, 9.751, 7.491], [0.879, 6.687, 10.103], [0.252, 5.694, 8.972], [4.373, 0.968, 5.912], [9.897, 6.681, 7.972], [2.63, 5.498, 6.029], [7.648, 5.815, 9.687], [3.447, 0.871, 8.914], [6.453, 1.941, 11.808], [0.604, 9.975, 10.158], [2.15, 3.103, 16.216], [9.319, 6.225, 11.817], [7.42, 2.819, 6.733], [1.883, 1.278, 8.731], [3.685, 6.003, 13.405], [0.444, 3.66, 5.923], [4.423, 2.023, 8.349], [1.805, 4.212, 6.654], [0.62, 0.262, 8.73], [7.18, 10.017, 12.748], [3.784, 10.035, 8.052], [9.432, 7.019, 6.432], [6.34, 7.835, 6.899], [5.894, 7.796, 13.33], [9.865, 4.645, 9.878], [6.658, 7.055, 9.866], [1.264, 5.785, 12.552], [8.34, 2.939, 5.324], [7.462, 1.465, 7.666], [4.65, 9.407, 15.193], [3.711, 0.786, 10.474], [10.063, 0.789, 13.675], [8.636, 5.18, 10.799], [2.694, 5.036, 12.506], [3.541, 6.37, 7.077], [8.438, 3.956, 7.409], [7.861, 0.266, 10.331], [2.795, 9.296, 5.755], [6.703, 3.238, 10.851], [5.598, 9.187, 6.335], [0.869, 0.31, 12.743], [0.24, 7.899, 5.888], [1.072, 9.586, 11.65], [7.451, 2.769, 22.799], [0.581, 9.814, 19.235], [2.039, 6.223, 20.669], [3.734, 8.503, 17.492], [7.45, 9.77, 22.8], [3.612, 1.016, 23.297], [5.892, 2.567, 19.026], [0.947, 6.264, 24.392], [7.494, 1.018, 24.757], [9.979, 6.266, 22.998], [9.978, 2.766, 23.0], [7.278, 2.74, 20.634], [2.242, 4.515, 24.768], [0.947, 2.764, 24.392], [0.852, 7.992, 20.98], [3.357, 7.974, 21.173], [8.583, 0.927, 21.091], [7.494, 4.517, 24.755], [6.202, 2.764, 24.386], [6.136, 7.804, 20.463], [8.864, 4.516, 23.284], [1.939, 2.789, 20.707], [4.547, 4.363, 19.312], [7.27, 9.715, 20.587], [-0.199, 1.015, 24.812], [0.906, 4.501, 20.757], [5.735, 9.764, 18.99], [5.055, 1.014, 24.818], [0.237, 1.919, 14.662], [3.272, 9.856, 19.488], [0.948, 9.764, 24.392], [-0.2, 4.516, 24.814], [2.201, 6.268, 22.81], [4.879, 6.524, 15.748], [5.643, 2.34, 16.88], [8.572, 4.511, 21.146], [4.538, 0.992, 19.602], [9.977, 9.765, 23.001], [6.883, 8.493, 16.789], [3.297, 1.085, 21.24], [4.725, 9.765, 23.005], [6.201, 6.264, 24.386], [2.242, 1.018, 24.769], [5.054, 8.014, 24.817], [4.39, 8.137, 19.471], [8.864, 1.015, 23.285], [1.938, 0.06, 16.031], [2.199, 2.77, 22.809], [7.452, 6.269, 22.799], [7.476, 6.275, 20.719], [3.667, 6.23, 19.226], [2.242, 8.017, 24.766], [3.614, 8.015, 23.295], [0.755, 1.143, 20.934], [10.077, 8.008, 19.402], [5.054, 4.515, 24.817], [7.494, 8.016, 24.754], [0.73, 2.565, 18.756], [1.823, 9.854, 20.819], [9.861, 1.006, 19.386], [-0.2, 8.014, 24.814], [4.725, 2.765, 23.005], [6.196, 4.708, 20.363], [6.201, 9.764, 24.387], [8.865, 8.015, 23.284], [0.186, 8.386, 17.17], [6.096, 0.93, 20.905], [8.642, 8.085, 21.14], [4.726, 6.264, 23.003], [3.612, 4.514, 23.296], [2.199, 9.771, 22.81], [3.398, 4.506, 21.147], [0.399, 2.53, 16.662], [5.536, 9.716, 16.837], [4.886, 4.227, 17.331], [9.9, 4.581, 19.07], [8.975, 1.38, 12.593], [2.375, 7.854, 15.055], [4.423, 0.959, 17.464], [8.568, 9.728, 19.042], [9.902, 4.022, 16.809], [4.717, 2.629, 15.188], [3.368, 2.725, 19.292], [3.686, 4.547, 15.429], [1.973, 8.842, 16.599], [8.627, 6.486, 19.112], [9.472, 10.084, 14.513], [8.811, 9.676, 16.498], [5.152, 9.308, 11.272], [4.335, 7.588, 14.438], [2.706, 3.68, 13.376], [0.836, 6.442, 19.032], [6.827, 0.682, 16.478], [8.586, 2.654, 19.203], [9.818, 0.991, 17.28], [2.724, 1.585, 14.34]]}, "run_times": ["melt and quench of 2 cells with the learned potential PET-MAD, 64 runs (168 atoms): 2,501 to 6,194 s each on 4 vCPUs (AMD EPYC, Intel Xeon).", "r²SCAN relaxation in VASP, 128 runs (168 atoms): 1,434 to 18,487 s each on 16 vCPUs (AMD EPYC, Intel Xeon).", "HSE06 single point in VASP, 4 runs (168 atoms): 1,682 to 2,807 s each on 16 vCPUs (AMD EPYC, Intel Xeon)."]}